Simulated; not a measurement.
{"formula": "ZnO", "space_group": "P6_3mc", "property": "a dopant's or impurity's charge states, levels and formation energy", "of": {"defect": "interstitial Au"}, "series": ["Guests between the atoms in ZnO (P6_3mc)", "Au between the atoms in different crystals"], "results": {"r²SCAN": {"method": {"name": "r²SCAN supercell at one k-point, searched from several starting structures in PBEsol, corrected for its size, and set against HSE06's band edges, with the energies of the states that are stable or nearly so from a larger supercell of 140 atoms", "program": "VASP 6.6.1 for the supercells and the alignment of the band edges, and our DFT code for the host's permittivities, gap in HSE06 and competing phases, with our own scripts for the search, the relaxations and the size correction", "known_error": "As it's run here, against 10 measured levels of interstitials (all in Si or Ge), this method was 0.08 eV off on average, or 7% of the gap (18% at worst), where guessing mid-gap is 27% off. Any that it didn't find in the gap (2) count as at its edge. That passed our mark. As it's run here, against 33 measured levels of 4d and 5d metals on a site (21 in Si or Ge), this method was 0.18 eV off on average, or 14% of the gap (35% at worst), and mostly too high, where guessing mid-gap is 26% off. Any that it didn't find in the gap (5) count as at its edge. That passed our mark. The tests of the method as it's run here weren't blind: the calculation, and our rules for which values count, were refined after results on those cases had been seen, though nothing was fitted to them. Formation energies were checked only for 8 interstitial 3d metals in Si, and were 0.43 eV (16%) from measured ones on average, and mostly too low.", "formation_energies": "They are VASP's, all lowered by 0.16 eV, which is our DFT code's difference from it on single points at a charge of +1, each with its own elements. That is because VASP's PAW files here are lighter."}, "values": {"host_band_gap_in_HSE06_eV": 2.54, "stable_charges": [1, 0], "further_charges_may_be_stable": true, "transition_levels": [{"charges": "+1/0", "rests_on": "a hydrogen-like model with r²SCAN's band mass", "above_valence_band_eV": 2.51, "below_conduction_band_eV": 0.03, "kind": "shallow donor"}], "formation_energy_with_fermi_level_at_valence_band_top_eV": {"+3": 2.58, "+2": 2.55, "+1": 1.99, "0": 4.5}, "formation_energy_with_fermi_level_in_mid_gap_eV": 3.26, "growth_for_these_energies": {"favours_the_defect": "most", "chemical_potentials_from_elements_at_0_K_eV": {"Au": 0.0}, "in_equilibrium_with": ["elemental Au"]}}, "bader_charges": {"method": "Bader's partition of r²SCAN's density in our DFT code, on VASP's structures and spins, in units of e. They are usually much smaller than formal charges.", "by_the_cell's_charge": {"+1": {"guest": 0.3, "nearest_neighbours": [{"element": "Zn", "count": 1, "mean_charge": 1.19, "in_the_perfect_crystal": 1.29}, {"element": "O", "count": 2, "mean_charge": -1.15, "in_the_perfect_crystal": -1.29}]}}}, "second_code": {"method": "Our DFT code repeated the stable states in r²SCAN as single points on VASP's structures and spins, with its own PAW files and its own energies of the elements. It then searched each for a lower electronic state, with the spin free and the atoms held. The structures, the band edges, any change in a larger supercell and any hydrogen-like estimate are taken from the first calculation, so those aren't checked.", "formation_energy_from_the_elements_in_mid_gap": {"VASP_eV": 3.42, "dft_eV": 3.26, "difference_as_percent": -4.7}, "search_by_charge": {"+1": "It found no state more than 0.05 eV lower."}}}, "HSE06": {"method": {"name": "HSE06 supercell at one k-point, with the atoms relaxed from where r²SCAN left them after a search in PBEsol, and also from where the other hybrid did, and corrected for its size, with r²SCAN's changes of energy in a larger supercell of 140 atoms", "program": "Our DFT code, after the semilocal runs in VASP 6.6.1, with our own scripts for the search, the relaxations and the size correction", "known_error": "As it's run here, against 9 measured levels of interstitials (all in Si or Ge), this method was 0.13 eV off on average, or 12% of the gap (28% at worst), where guessing mid-gap is 26% off. Any that it didn't find in the gap (2) count as at its edge. That missed our pass mark, since it lacked over a fifth of the levels. It gave no value for 1 more. As it's run here, against 33 measured levels of 4d and 5d metals on a site (21 in Si or Ge), this method was 0.12 eV off on average, or 10% of the gap (32% at worst), and mostly too high, where guessing mid-gap is 26% off. Any that it didn't find in the gap (6) count as at its edge. That passed our mark. The tests of the method as it's run here weren't blind: the calculation, and our rules for which values count, were refined after results on those cases had been seen, though nothing was fitted to them."}, "values": {"host_band_gap_eV": 2.54, "stable_charges": [1, 0], "further_charges_may_be_stable": true, "transition_levels": [{"charges": "+1/0", "rests_on": "a hydrogen-like model with r²SCAN's band mass", "above_valence_band_eV": 2.51, "below_conduction_band_eV": 0.03, "kind": "shallow donor"}]}}, "DD-RSH-CAM": {"method": {"name": "DD-RSH-CAM supercell at one k-point, with the atoms relaxed from where r²SCAN left them after a search in PBEsol, and also from where the other hybrid did, and corrected for its size, with r²SCAN's changes of energy in a larger supercell of 140 atoms", "program": "Our DFT code, after the semilocal runs in VASP 6.6.1, with our own scripts for the search, the relaxations and the size correction", "known_error": "As it's run here, against 9 measured levels of interstitials (all in Si or Ge), this method was 0.23 eV off on average, or 20% of the gap (54% at worst), and mostly too high, where guessing mid-gap is 26% off. Any that it didn't find in the gap (2) count as at its edge. That missed our pass mark, since it lacked over a fifth of the levels. It gave no value for 1 more. As it's run here, against 31 measured levels of 4d and 5d metals on a site (21 in Si or Ge), this method was 0.17 eV off on average, or 13% of the gap (32% at worst), and mostly too high, where guessing mid-gap is 25% off. Any that it didn't find in the gap (6) count as at its edge. That passed our mark. It gave no value for 2 more. The tests of the method as it's run here weren't blind: the calculation, and our rules for which values count, were refined after results on those cases had been seen, though nothing was fitted to them."}, "values": {"host_band_gap_eV": 3.94, "stable_charges": [3, 2, 1, 0], "further_charges_may_be_stable": true, "transition_levels": [{"charges": "+3/+2", "above_valence_band_eV": 0.53, "below_conduction_band_eV": 3.41}, {"charges": "+2/+1", "above_valence_band_eV": 0.59, "below_conduction_band_eV": 3.35}, {"charges": "+1/0", "rests_on": "a hydrogen-like model with r²SCAN's band mass", "above_valence_band_eV": 3.91, "below_conduction_band_eV": 0.03, "kind": "shallow donor"}], "capture_of_a_carrier": {"charge_before": 2, "captures": "electron", "zero_phonon_line_eV": 3.35, "relaxation_energy_eV": 0.96, "mean_phonon_energy_meV": 49, "huang_rhys_factor": 19.7, "classical_barrier_to_nonradiative_capture_eV": 1.49, "emission_peak_if_radiative_eV": 2.39, "emission_width_at_300_K_eV": 0.59}}}}, "agreement": "The functionals r²SCAN, HSE06 and DD-RSH-CAM agree that this defect can turn positive (a donor level), but not on its charges: in r²SCAN and HSE06 it is stable at a charge of +1 and 0; in DD-RSH-CAM at +3, +2, +1 and 0. A level counts here however deep it is, and needn't dope the crystal. Further charges may be stable in each. The one level that can be compared is (+1/0): r²SCAN, HSE06 and DD-RSH-CAM make it shallow by the same hydrogen-like model, and differ by under 1% of the gap. These results aren't independent: the hybrids start from r²SCAN's structures and spins, or from each other's, and try no other charge, and r²SCAN takes HSE06's band edges.", "formation_energy_from_the_elements_in_mid_gap": {"about": "The guest comes from its element at 0 K, and any atom that it replaces returns to its own, so no compound limits their chemical potentials. The Fermi level is in the middle of HSE06's gap, and each method has its own lowest charge there. The elements have r²SCAN's structures and magnetic orders in each method, but for weak moments and moves worth under 0.05 eV, and any change that r²SCAN found in a larger supercell is added in each. Unless it's noted otherwise, the r²SCAN and rev-vdW-DF2 values are VASP's, shifted by our DFT code's difference from it on single points in r²SCAN. The HSE06 value comes from the same code and supercells as its levels, with no dispersion forces. The rev-vdW-DF2 value comes from single points in VASP on r²SCAN's structures and spins, at each charge within 0.5 eV of the lowest in r²SCAN. HSE06's and rev-vdW-DF2's formation energies haven't been checked against measurements.", "r²SCAN": {"program": "VASP, shifted towards our DFT code", "charge": 1, "energy_eV": 3.26}, "HSE06": {"program": "our DFT code", "charge": 1, "energy_eV": 3.73, "by_charge_with_fermi_level_at_valence_band_top_eV": {"+1": 2.46}}, "rev-vdW-DF2": {"program": "VASP, shifted towards our DFT code", "charge": 1, "energy_eV": 3.48}, "agreement": {"on_the_sign": "they agree", "spread_eV": 0.47, "spread_as_percent_of_the_mean_size": 13}}, "explaining_quantities": {"about": "These are for the first supercell, and the charges that came out stable, except those whose energy is only an estimate. Each functional relaxes from the last one's structure, and stops once it's predicted to gain under 8 meV more (16 in r²SCAN, after its first step), so distances may be a few hundredths of an Å off its own minimum, or still the last one's. One k-point can split bonds that should be equal, by as much as 6% for a soft centre in a narrow gap, and so a splitting of that size doesn't show a real distortion. A guest's move off its site may be false too. Orbitals are Kohn–Sham ones at the supercell's one k-point, which misses the band edges, and count from that functional's own valence-band top with no correction for the cell's charge, so they aren't transition levels. The nearest atoms needn't all be bonded.", "host_band_edges_on_r²SCAN's_structure_with_the_mean_potentials_aligned": {"r²SCAN": {"valence_band_top_eV": 0.0, "conduction_band_bottom_eV": 1.23}, "HSE06": {"valence_band_top_eV": -0.91, "conduction_band_bottom_eV": 1.63}}, "host_static_permittivity_in_r²SCAN_principal_values": [8.8, 8.8, 9.7], "r²SCAN": {"moments_and_shares": "within VASP's atomic spheres", "by_charge": {"+1": {"nearest_atoms_Å": {"O": [2.0, 2.04], "Zn": [2.39, 2.54]}, "largest_move_of_a_host_atom_Å": 1.27, "the_cell's_moment_μB": 0, "highest_filled_orbital": {"eV": -0.15, "percent_on_the_guest": 2}, "lowest_empty_orbital": {"eV": 2.11, "percent_on_the_guest": 5}}}}, "HSE06": {"moments_and_shares": "Hirshfeld's and Voronoi's, in our DFT code", "by_charge": {"+1": {"nearest_atoms_Å": {"O": [1.96, 2.02], "Zn": [2.42, 2.5]}, "largest_move_of_a_host_atom_Å": 1.28, "the_cell's_moment_μB": 0, "highest_filled_orbital": {"eV": -0.04, "percent_on_the_guest": 25}, "lowest_empty_orbital": {"eV": 3.41, "percent_on_the_guest": 3}}}}, "DD-RSH-CAM": {"moments_and_shares": "Hirshfeld's and Voronoi's, in our DFT code", "by_charge": {"+3": {"nearest_atoms_Å": {"O": [1.98, 1.98, 2.09, 2.1]}, "largest_move_of_a_host_atom_Å": 0.95, "the_cell's_moment_μB": 0, "highest_filled_orbital": {"eV": -0.26, "percent_on_the_guest": 2}, "lowest_empty_orbital": {"eV": 3.92, "percent_on_the_guest": 40}}, "+2": {"nearest_atoms_Å": {"O": [1.95, 2.01, 2.4], "Zn": [2.45]}, "largest_move_of_a_host_atom_Å": 1.17, "the_cell's_moment_μB": 1, "moment_on_the_guest_μB": 0.4, "highest_filled_orbital": {"eV": -0.23, "percent_on_the_guest": 16}, "lowest_empty_orbital": {"eV": 2.45, "percent_on_the_guest": 37}}, "+1": {"nearest_atoms_Å": {"O": [1.97, 1.99], "Zn": [2.41, 2.5]}, "largest_move_of_a_host_atom_Å": 1.26, "the_cell's_moment_μB": 0, "highest_filled_orbital": {"eV": 0.24, "percent_on_the_guest": 34}, "lowest_empty_orbital": {"eV": 4.81, "percent_on_the_guest": 3}}}}}, "structure": {"host": {"relaxed_in": "r²SCAN", "relaxed_by": "our DFT code", "cell": {"a": 3.235, "c": 5.212}, "sites": [["Zn", "2b", "1/3", "2/3", 0], ["O", "2b", "1/3", "2/3", 0.3796]], "starting_structure": "a measured one from the Crystallography Open Database"}, "defect_in_r²SCAN": {"supercell_vectors_Å": [[9.706, 0.0, 0.0], [4.853, 8.406, 0.0], [0.0, 0.0, 10.423]], "the_16_nearest_atoms_from_the_guest_by_charge_Å": {"+1": [["O", 0.66, 0.38, 1.85], ["O", -1.06, -0.61, -1.63], ["Zn", 1.2, 0.68, -1.95], ["Zn", -1.24, -0.72, 2.1], ["Zn", -0.99, -2.47, -0.82], ["Zn", -2.64, 0.37, -0.82], ["O", -1.05, -2.46, 1.19], ["O", -2.66, 0.32, 1.19], ["Zn", 2.34, -0.64, 1.91], ["Zn", 0.62, 2.33, 1.92], ["O", 0.69, 2.48, -1.72], ["O", 2.5, -0.65, -1.72], ["Zn", -0.95, 3.13, -0.85], ["Zn", 2.24, -2.4, -0.85], ["O", -0.98, 3.13, 1.13], ["O", 2.22, -2.42, 1.13]]}}}, "notes": {"on all the methods": ["Charges from +3 to +1 were calculated, in a supercell of 72 atoms whose images lie 9.7 Å apart. There, at one mean-value k-point, away from Γ, VASP relaxed 52 defect structures with PBEsol, and then, with r²SCAN, the best at each charge that the defect held. A relaxation stops, often at its first step in the second functional, once it is predicted to gain under 4 meV more in the first or 8 meV in the second (16 after its first step), and that gain is counted. One that runs out of steps may have up to 50 meV left. The size correction (after Kumagai and Oba) uses a static permittivity of 8.8 to 9.7 by axis. Of the structures in PBEsol, 36 began from random places, at charges of +3, +2 and +1, and 22 of these came to no usable end. Where PBEsol left other forms near the best there, the lowest few were relaxed in r²SCAN too. Last, six in PBEsol began from the best structure of a nearby charge. That stage, with its finds carried to nearby charges, lowered the first supercell's own state by 0.36 eV at +1.", "Only its likeliest places and some random ones were calculated, so a lower one may have been missed.", "A guest that takes a host atom's site, and leaves that atom between the others, can count as this defect too, but the search often misses such forms. The values aren't compared with those of the two as separate defects, which may cost less.", "Only the nearest neighbours are listed, so longer bonds may be left out.", "Every value leaves out spin–orbit coupling, which in r²SCAN narrows the host's gap by 0.02 eV (2%). It is strong in the 5d shell of Au, so any level or spin that involves that shell is less sure.", "The host was relaxed with its symmetry kept. On a coarser k-mesh that both codes took, VASP's gap with the supercell's PAW files differs from our DFT code's in HSE06 by −0.058 eV (−2.3%), and in DD-RSH-CAM by −0.083 eV (−2.1%). The conduction-band bottom is set by our DFT code's gap, so depths below it from VASP's cells would change by as much against VASP's own.", "DD-RSH-CAM's share of exact exchange comes from the electronic permittivity in r²SCAN, and wasn't made self-consistent. Fitted to the screening in the random-phase approximation on r²SCAN's bands, its inverse range is 1.40 Å⁻¹.", "The search can still miss a lower structure. In 91 settled defects of a random sample, twelve further random starting structures at each charge that they held lowered the least energy at some Fermi level by over 0.1 eV in 11, in r²SCAN's first supercell. The median of those falls was 0.4 eV (17% of the gap), and the largest 1.9 eV. Counting unstable charges too, 27 of 424 states fell by over 0.1 eV. This record's values include no such further random structures.", "At a charge of +1, the stage with random starts replaced the search's earlier state, for a gain of under 0.5 eV. That earlier state didn't go on to any larger supercell or hybrid, where it could be the lower. ", "To scale any error here, 0.1 eV is 3.9% of this crystal's gap in HSE06. The tests and other runs of ours that the methods' notes cite mostly used earlier builds of the programs."], "on r²SCAN": ["Aligned by the mean electrostatic potential, HSE06's valence-band top lies 0.92 eV below r²SCAN's, and its conduction-band bottom 0.40 eV above r²SCAN's, whose gap is 1.23 eV with the supercell's settings. Unless it is said below, a deep level stays put while those edges move, so its depth changes by that edge's shift.", "With r²SCAN, VASP also relaxed the states that are stable or nearly so in a larger supercell, of 140 atoms whose images lie 12.4 Å apart, and corrected them likewise. That changed their energies by 0.00 eV at +1. The results include those changes, while the structures are the first cell's. Any other charge takes the change of the nearest one that was repeated. Counting from the valence-band top, the first cell alone gave (+1/0) shallow, about 0.034 eV from the conduction-band bottom by a hydrogen-like model.", "The level (+1/0) is shallow: no supercell had that charge, and a hydrogen-like model with a calculated band mass of 0.2 free-electron masses binds it by roughly 0.034 eV.", "At a charge of +1, it has 2 O at 2.00 to 2.04 Å and 1 Zn at 2.39 Å, and one Zn atom has moved 1.3 Å away from it.", "At a charge of +3 it or the atoms near it can rearrange, but the best such structure that was found misses being stable by 0.59 eV where it comes nearest: it has 4 O at 2.03 to 2.18 Å, and 2 Zn atoms have moved 0.9 Å away from it.", "Where Au has a partly filled d or f shell, its levels are less sure, since r²SCAN misplaces such a shell. No run was made at a charge of 0, so a deeper state there isn't ruled out. No run was made at a negative charge, since the search stops where PBEsol shows no level of the defect's own for more electrons, so such a state isn't ruled out.", "The size correction reaches 2.6 eV in the first supercell, so the energy at a charge of +3 is less sure. HSE06 often makes so wide a gap too narrow, by a few tenths of an eV or, in the widest, by over 2 eV, so levels may lie further from one edge or both than is given, and one just inside the true gap may be missed. The edges' error also passes into the formation energies of charged states, and of those with a shallow or localised carrier.", "The chemical potentials rest on energies at 0 K in r²SCAN, by our DFT code, of the elements, the host and any competing phases, each relaxed within its symmetry and searched for lower magnetic states in small cells. Those phases were picked from lists of known and predicted crystals by earlier calculations and learned potentials' estimates, so one may have been missed. Unmeasured cells that seem to be only the host with a little of the guest weren't counted."], "on HSE06": ["Our DFT code then relaxed the perfect cell and four of the defect's structures in HSE06, on the same lattice. The perfect cell's atoms moved by up to 0.01 Å, which gained 0.00 eV, and the defect's structures were given the same moves beforehand. The valence-band top and the gap of 2.54 eV are HSE06's by our DFT code for the crystal's own cell, whose atoms were relaxed likewise, but on a k-mesh and with its symmetry kept. That hardly changed the gap.", "At each structure's end our DFT code searched for a lower electronic state, with the net spin free. The atoms were held in that search, so it can miss a state that is lower only once they have moved. For the states that count it found none more than 0.03 eV lower.", "At a charge of +2 the defect was also relaxed from the structure and spin that it has in DD-RSH-CAM, which gave no clearly lower state that it holds tightly.", "With r²SCAN, VASP also relaxed the states that are stable or nearly so in a larger supercell, of 140 atoms whose images lie 12.4 Å apart, and corrected them likewise. That changed their energies by 0.00 eV at +1. HSE06 wasn't run in that cell, and its energies at those charges are given the same changes. Any other charge takes the change of the nearest one that was repeated.", "As the Fermi level rises through the gap, the defect's charge goes from +1 to 0. (+1/0) is shallow: no supercell had that charge, and a hydrogen-like model with a calculated band mass of 0.2 free-electron masses binds it by roughly 0.034 eV. No negative state was found to be stable in the gap.", "Counting from the valence-band top, the study from r²SCAN's energies, in the same gap, has (+1/0) shallow, about 0.034 eV from the conduction-band bottom by a hydrogen-like model.", "At a charge of +1, it has 2 O at 1.96 to 2.02 Å, and one Zn atom has moved 1.3 Å away from it.", "At a charge of +3 it can rearrange, but the best such structure that was found misses being stable by 0.65 eV where it comes nearest: it has 4 O at 2.00 to 2.12 Å, and 2 Zn atoms have moved 0.9 to 1.0 Å away from it.", "The defect's own relaxation in HSE06 gained 0.08 eV at +3, 0.55 eV at +2 and 0.05 eV at +1.", "Where Au has a partly filled d or f shell, its levels are less sure, since its starting structures and spins come from semilocal functionals, and a hybrid too can misplace such a shell. No run was made at a charge of 0, so a deeper state there isn't ruled out. No run was made at a negative charge, since the search stops where PBEsol shows no level of the defect's own for more electrons, so such a state isn't ruled out.", "A shallow level's depth isn't the hybrid's own, since the model takes the mass and permittivity that the study in r²SCAN used. HSE06 often makes so wide a gap too narrow, by a few tenths of an eV or, in the widest, by over 2 eV, so levels may lie further from one edge or both than is given, and one just inside the true gap may be missed."], "on DD-RSH-CAM": ["Our DFT code then relaxed the perfect cell and four of the defect's structures in DD-RSH-CAM, on the same lattice. The perfect cell's atoms moved by up to 0.01 Å, which gained 0.01 eV, and the defect's structures were given the same moves beforehand. The valence-band top and the gap of 3.94 eV are DD-RSH-CAM's by our DFT code for the crystal's own cell, whose atoms were relaxed likewise, but on a k-mesh and with its symmetry kept. That hardly changed the gap. DD-RSH-CAM's share of exact exchange falls from 100% at short range to 23% at long range, which is the inverse of the crystal's electronic permittivity, and is half way between at 0.3 Å.", "At each structure's end our DFT code searched for a lower electronic state, with the net spin free. The atoms were held in that search, so it can miss a state that is lower only once they have moved. For the states that count it found none more than 0.03 eV lower.", "At a charge of +2 the defect was also relaxed from the structure and spin that it has in HSE06, which gave the state that counts, whose gain on relaxing is from there.", "With r²SCAN, VASP also relaxed the states that are stable or nearly so in a larger supercell, of 140 atoms whose images lie 12.4 Å apart, and corrected them likewise. That changed their energies by 0.00 eV at +1. DD-RSH-CAM wasn't run in that cell, and its energies at those charges are given the same changes. Any other charge takes the change of the nearest one that was repeated.", "As the Fermi level rises through the gap, the defect's charge goes from +3 to +2, then +1, then 0. (+3/+2) lies 0.53 eV above the valence-band top and 3.41 eV below the conduction-band bottom. (+2/+1) lies 0.59 eV above the valence-band top and 3.35 eV below the conduction-band bottom. (+1/0) is shallow: no supercell had that charge, and a hydrogen-like model with a calculated band mass of 0.2 free-electron masses binds it by roughly 0.034 eV. No negative state was found to be stable in the gap.", "Counting from the valence-band top, the study from r²SCAN's energies, in HSE06's gap of 2.5 eV, has (+1/0) shallow, about 0.034 eV from the conduction-band bottom by a hydrogen-like model.", "At a charge of +3, it has 4 O at 1.98 to 2.10 Å, and 2 Zn atoms have moved 1.0 Å away from it. At a charge of +2, with one unpaired electron and 71% of the atoms' spin on one Au and one O, it has 2 O at 1.95 to 2.01 Å, and one Zn atom has moved 1.2 Å away from it. At a charge of +1, it has 2 O at 1.98 Å, and one Zn atom has moved 1.3 Å away from it.", "The defect's own relaxation in DD-RSH-CAM gained 0.19 eV at +3, 0.03 eV at +2 and 0.11 eV at +1.", "At a charge of +2 the defect can capture an electron from the conduction-band bottom, which frees 3.35 eV. The atoms then move, by 5.1 amu^½ Å in mass-weighted distance, and give 0.96 eV to phonons, so the emission peaks at 2.39 eV. Of that relaxation, 0.23 eV is the correction for the cell's size, mostly for the ions' polarisation beyond it. The motion and its forces are only those within the cell. By the forces that set off that motion, the phonons' mean energy is 49 meV, and so the Huang–Rhys factor is 20. That makes the band 0.51 eV wide at half its height in the cold, and 0.59 eV at 300 K. The two states' parabolas cross 1.5 eV up, which is the classical barrier to capture without light. Any error in DD-RSH-CAM's gap passes into these energies. Stiff modes rule the phonons' mean energy, so the Huang–Rhys factor is a lower bound. This isn't the light of a transition within Au's own d or f shells, which wasn't calculated. This hybrid's light, as it's calculated here, wasn't checked against measurement.", "Where Au has a partly filled d or f shell, its levels are less sure, since its starting structures and spins come from semilocal functionals, and a hybrid too can misplace such a shell. No run was made at a charge of 0, so a deeper state there isn't ruled out. No run was made at a negative charge, since the search stops where PBEsol shows no level of the defect's own for more electrons, so such a state isn't ruled out.", "A shallow level's depth isn't the hybrid's own, since the model takes the mass and permittivity that the study in r²SCAN used. The charge +2 is stable by only 0.03 eV, which is within this method's error, so it may not be stable at all. In our tests on oxides of Zn, Cd or main-group metals, DD-RSH-CAM's gap was usually wider than the measured one, in nine of them by 0.7 eV on average. So this gap may be too wide, and levels may lie nearer one edge or both than is given.", "The search can miss holes that are trapped on separate anions, and the hybrid was given a further start for them only where its notes say so, on one choice of atoms. So a state with several holes may lie lower than any here, by some tenths of an eV or more, which would move or add levels on the valence band's side.", "No charge more positive than +3 was calculated, though it may reach one, so a level may be missing, and the formation energy too high."]}, "run_times": ["HSE06 single point, with a search for lower states, in our DFT code (72 atoms): 217 s on 8 vCPUs (AMD EPYC).", "HSE06 relaxation, with a search for lower states, in our DFT code, 2 runs (72 to 73 atoms): 137 to 2,864 s each on 8 vCPUs (AMD EPYC).", "HSE06 band edges of the host in our DFT code (4 atoms): 7 s on 16 vCPUs (AMD EPYC).", "HSE06 relaxation of the host's own cell in our DFT code (4 atoms): 24 s on 8 vCPUs (Intel Xeon).", "HSE06 band edges of the host in our DFT code (4 atoms): 31 s on 8 vCPUs (Intel Xeon).", "HSE06 relaxation, with a search for lower states, in our DFT code, 2 runs (72 to 73 atoms): 19 to 21 s each on one H200.", "HSE06 relaxation, with a search for lower states, in our DFT code, 2 runs (73 atoms): 21 to 43 s each on one H100.", "DD-RSH-CAM single point, with a search for lower states, in our DFT code (72 atoms): 311 s on 8 vCPUs (AMD EPYC).", "DD-RSH-CAM relaxation, with a search for lower states, in our DFT code, 5 runs (72 to 73 atoms): 222 to 3,215 s each on 8 vCPUs (AMD EPYC).", "DD-RSH-CAM band edges of the host in our DFT code (4 atoms): 9 s on 16 vCPUs (AMD EPYC).", "DD-RSH-CAM relaxation of the host's own cell in our DFT code (4 atoms): 46 s on 8 vCPUs (Intel Xeon).", "DD-RSH-CAM band edges of the host in our DFT code (4 atoms): 44 s on 8 vCPUs (Intel Xeon).", "DD-RSH-CAM relaxation, with a search for lower states, in our DFT code (73 atoms): 43 s on one H100.", "DD-RSH-CAM single point, with a search for lower states, in our DFT code (73 atoms): 12 s on one H200.", "HSE06 single point of a reference in our DFT code (1 atoms): 15 s on 8 vCPUs (AMD EPYC).", "r²SCAN single point, with a search for lower states, in our DFT code, 2 runs (72 to 73 atoms): 30 to 54 s each on 8 vCPUs (AMD EPYC).", "r²SCAN single point of a reference in our DFT code (1 atoms): 7 s on 8 vCPUs (Intel Xeon)."]}